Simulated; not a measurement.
{"formula": "Na2NiO2", "space_group": "Cmc2_1", "property": "piezoelectric response", "method": {"name": "r²SCAN+U (U = 2.4 eV on Ni), from the Berry phases and stresses of strained cells, the Born charges and the vibrations at Γ, at 0 K", "program": "dft", "known_error": "In our tests of r²SCAN on three crystals like wurtzite, d₃₃ was 2 to 20% from the measured one, and a soft crystal's coefficients, or those whose electrons' and atoms' parts largely cancel, can be much further off."}, "notes": ["The coefficients are the independent ones of one domain, in Voigt's notation, with x along a and y in the plane of a and b. e is for a held strain, and d for a free crystal. Both change sign in the inverted crystal.", "The remaining notes are on the crystal's structure and ground state.", "In a compound of low-spin Fe, Co or Ni without moments, the gap in r²SCAN+U can be too wide as well as too narrow."], "structure": {"cell": {"a": 2.811, "b": 10.034, "c": 8.233}, "sites": [["Na", "4a", 0, 0.1041, 0], ["Na", "4a", 0, 0.3501, 0.1781], ["Ni", "4a", 0, 0.3785, 0.8459], ["O", "4a", 0, 0.0199, 0.2578], ["O", "4a", 0, 0.2212, 0.4406]], "relaxed_in": "r²SCAN+U (U = 2.4 eV on Ni)", "starting_structure": "a measured one from the Crystallography Open Database"}, "values": {"largest_longitudinal_e_C_per_m2": 0.2, "largest_longitudinal_d_pC_per_N": 10.5, "largest_shear_d_pC_per_N": 23.4, "size_of_hydrostatic_d_pC_per_N": 0.8, "largest_longitudinal_g_mV_m_per_N": 144, "largest_thickness_coupling_k2_percent": 0.6, "largest_shear_thickness_coupling_k2_percent": 4.2, "largest_clamped_film_e31f_C_per_m2": 0.39, "largest_harvesting_figure_GPa": 2.7, "e_C_per_m2": {"e15": -0.15, "e24": -0.09, "e31": 0.07, "e32": 0.27, "e33": -0.2}, "d_pC_per_N": {"d15": -23.4, "d24": -1.6, "d31": -0.2, "d32": 6.8, "d33": -5.8}, "elastic_constants_GPa": {"C11": 282, "C12": 37.7, "C13": 23.4, "C22": 103, "C23": 72.6, "C33": 119, "C44": 53.9, "C55": 6.5, "C66": 37.1}}, "ground_state": {"method": "r²SCAN+U", "program": "dft", "energy_above_hull_meV_per_atom": 0, "magnetic_order": "none"}, "notes_on_the_results": {"notes": ["The longitudinal e is largest in size along c, at −0.20 C/m². Of that, +0.01 comes from the electrons with the atoms held, and −0.21 from the atoms' shifts, to which the vibration at 189 cm⁻¹ (49% O and 41% Na, by kinetic energy) gives −0.27.", "A plate's most nearly longitudinal thickness vibration has a coupling k² of up to 0.6%, with the plate's normal along (x, y, z) = (0.39, 0.00, 0.92). Along it, the static permittivity with the cell held is 6.9, and the stiffness against stretching is 102 GPa. A shear thickness vibration's k² is up to 4.2%, with the normal along a. Its motion is along (x, y, z) = (0.00, 0.00, 1.00), with an e of 0.15 C/m² in size and a stiffness at zero field of 6.5 GPa. The static permittivity along that normal is 9.1.", "In a film that its substrate holds in the plane, the transverse coefficient e₃₁,f, which is the charge on its faces for a stretch in the plane, is up to 0.39 C/m² in size, with the film's normal along c. With that normal, e₃₁,f is +0.39 C/m² for a stretch along (x, y, z) = (0.00, 1.00, 0.00), against +0.10 for one across that. Of the +0.39, +0.01 comes from the electrons with the atoms held, and +0.38 from the atoms' shifts, to which the vibration at 189 cm⁻¹ (49% O and 41% Na, by kinetic energy) gives +0.69. The harvesting figure e₃₁,f²/ε is up to 2.7 GPa, with the normal along c, where the film's relative permittivity is 6.5.", "In size, the largest longitudinal d is 10.5 pC/N, along (x, y, z) = (0.75, 0.00, 0.67). The largest voltage coefficient g of a plate with electrodes on its faces, which is d over the free crystal's permittivity, both along its normal, is 144 mV m/N, along (x, y, z) = (0.68, 0.00, 0.73). The largest shear coefficient of any cut is 23.4 pC/N in size, with the field along a, and the shear in a plane that contains the field. The hydrostatic coefficient, which is the polarisation that an equal pressure on all sides gives, is 0.8 pC/N in size. For a field along the polar axis, in whichever sense gives the larger result, the least of the three principal strain coefficients is −5.8 pC/N."]}, "run_times": {"this_property": ["r²SCAN+U DFPT Γ-point phonons, permittivity and Born charges with their ground state (10 atoms, 144 k-points, further k-points of its own for the field's response): 48 s on 16 vCPUs (Intel Xeon).", "r²SCAN+U single point with Berry-phase polarisation, 7 runs (10 atoms, 243 k-points): 18 to 26 s each on 4 vCPUs (Intel Xeon), summing to 2.7 min.", "Together these used 24 vCPU-minutes."]}}